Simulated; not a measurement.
{"formula": "TiSiO4", "space_group": "F-43m", "property": "point defect", "of": {"defect": "Nb on Ti's site"}, "method": {"name": "r²SCAN supercell at one k-point, searched from several starting structures in PBEsol, relaxed in VASP, given its energies by single points in our DFT code, corrected for its size, and set against HSE06's band edges", "program": "VASP 6.6.1 for the supercells' structures, with our DFT code for their energies, our DFT code for the band edges and the permittivity, and pydefect 0.10.1 for the correction", "known_error": "Twenty donors' levels were 0.15 eV from measured ones on average, but the seven deeper than 0.1 eV were 0.4 off and the worst 1.4; formation energies were 0.5 eV off for Schottky and Frenkel pairs, nearly all in halides, and a like calculation of neutral oxygen vacancies was 0.8 eV off. All those tests but the oxygen vacancies' had VASP's energies for the supercells, and not our DFT code's. The cells weren't relaxed again in our DFT code, which would usually change the energies only slightly. A capture's relaxation and emission peak are more sensitive to that."}, "notes": ["The remaining notes are on the crystal's structure and ground state.", "In a wide-gap oxide of Ti, V, Nb, Ta, Mo or W, the gap in r²SCAN is typically 0 to 15% below the measured edge of absorption, by our tests."], "caution": "Some of these results are doubtful; see the notes after them.", "structure": {"cell": {"a": 7.89}, "sites": [["Ti", "4a", 0, 0, 0], ["Si", "4c", 0.25, 0.25, 0.25], ["O", "16e", 0.1316, 0.1316, 0.1316]], "relaxed_in": "r²SCAN", "starting_structure": "a calculated one from the Alexandria database"}, "values": {"host_band_gap_eV": 5.86, "stable_charges": [1, 0], "further_charges_may_be_stable": true, "transition_levels": [{"charges": "+1/0", "above_valence_band_eV": 4.6, "below_conduction_band_eV": 1.26}], "formation_energy_with_fermi_level_at_valence_band_top_eV": {"+1": -2.97, "0": 1.63, "-1": 7.74}, "formation_energy_with_fermi_level_in_mid_gap_eV": -0.04, "growth_for_these_energies": {"favours_the_defect": "most", "chemical_potentials_from_elements_at_0_K_eV": {"Nb": -2.4, "Ti": -3.81}, "in_equilibrium_with": ["the phases into which the crystal would decompose, in its place", "solid TiO₂ from the Materials Project", "solid Ti₁₅NbO₃₂ from the Materials Project"]}, "unpaired_electrons": {"+1": 0, "0": 1}, "capture_of_a_carrier": {"charge_before": 0, "captures": "hole", "zero_phonon_line_eV": 4.6, "relaxation_energy_eV": 1.05, "mean_phonon_energy_meV": 116, "huang_rhys_factor": null, "classical_barrier_to_nonradiative_capture_eV": 3.02, "emission_peak_if_radiative_eV": 3.55, "emission_width_at_300_K_eV": 0.83}}, "ground_state": {"method": "r²SCAN", "program": "our DFT code", "energy_above_hull_meV_per_atom": 85, "magnetic_order": "none"}, "notes_on_the_results": {"notes": ["Charges from +1 to −3 were calculated, in a supercell of 48 atoms whose images lie 11.2 Å apart. There, at one mean-value k-point, away from Γ, VASP relaxed 21 defect structures with PBEsol, and then, with r²SCAN, the best at each charge that the defect held. A relaxation stops, often at its first step in the second functional, once it is predicted to gain under 4 meV more in the first or 8 meV in the second, and that gain is counted. One that runs out of steps may have up to 50 meV left. The size correction (after Kumagai and Oba) uses a static permittivity of 4.7.", "Aligned by the mean electrostatic potential, HSE06's valence-band top lies 0.76 eV below r²SCAN's, and its conduction-band bottom 0.55 eV above r²SCAN's, whose gap is 4.55 eV with the supercell's settings. Unless it is said below, a deep level stays put while those edges move, so its depth changes by that edge's shift.", "The formation energies and levels are from single points in our DFT code with r²SCAN, at the same k-point, on the structures that VASP relaxed: the perfect cell's and the defect's at charges of +1, 0, −1 and −3. The elements' energies are our DFT code's too, as the chemical potentials are. The structures, the spins, the orbitals that decide which states count and the relaxation that follows a capture are VASP's. So are r²SCAN's own gap and band edges above, and the energy by which the perfect crystal traps a carrier, which therefore compares only roughly with the energies here. Any other structure's energy is VASP's, plus the two codes' difference at the nearest of those charges.", "No negative state was found to be stable in the gap (though the crossing (0/−1) lies only 0.26 eV inside the conduction band).", "At a charge of +1, it has 4 O at 1.85 Å, where Ti had 4 O at 1.80 Å. At a charge of 0, with one unpaired electron and 84% of the atoms' spin on one Nb, it has 4 O at 1.93 Å, where Ti had 4 O at 1.80 Å.", "These energies put the crystal 85 meV per atom above its competing phases of other formulas, so it is taken as level with them, which narrows the chemical potentials' range or fixes them.", "At a charge of 0 the defect can capture a hole from the valence-band top, which frees 4.60 eV. The atoms then move, by 4.0 amu^½ Å in mass-weighted distance, and give 1.05 eV to phonons, so the emission peaks at 3.55 eV. Of that relaxation, 0.39 eV is the correction for the cell's size, mostly for the ions' polarisation beyond it. The motion and its forces are only those within the cell. By the forces that set off that motion, the phonons' mean energy is 116 meV, and so the Huang–Rhys factor is 9.0. That makes the band 0.82 eV wide at half its height in the cold, and 0.83 eV at 300 K. The two states' parabolas cross 3.0 eV up, which is the classical barrier to capture without light. Any error in HSE06's gap passes into these energies. Stiff modes rule the phonons' mean energy, and far softer ones the atoms' motion, so that Huang–Rhys factor can't be trusted. This isn't the light of a transition within Nb's own d or f shells, which wasn't calculated. The hole is taken from its band's edge, though by this method it first traps itself in this crystal, by 0.41 eV, which would lower the zero-phonon line by as much. In our tests in GaN, this method's emission peaks were 0.15 to 0.9 eV too low.", "At a charge of −3 at least one starting structure didn't settle, or rearranged the whole cell, and is left out. Where Nb has a partly filled d or f shell, its levels are less sure, since r²SCAN misplaces such a shell. At a charge of −1 the extra electrons spread widely from each of the search's usual starting structures that settled in PBEsol, whose conduction band lies too low. So three distorted starting structures were relaxed again at a k-point where that band lies 0.06 eV higher. None gave a settled structure with those electrons localised in the gap. A DX centre isn't ruled out.", "With the Fermi level at the valence-band top, the formation energy is 22.53 eV at a charge of −3. By these runs that charge is never stable, and in a larger cell the defect may not keep it.", "O₂ is taken as no richer than at 1000 K and 1 bar, and all else is at 0 K. With the Fermi level less than 2.97 eV above the valence-band top its energy is below zero, so it would form until it had pushed the Fermi level back. No growth is in equilibrium with so unstable a crystal. Its own atoms' chemical potentials are on average 0.08 eV higher than those that are used, and one element's may be many times that, which would shift the formation energies, but not the levels.", "At a charge of −1, where it isn't stable, the last carriers may be the band's own, which only so small a cell holds near the defect. Only the nearest neighbours are listed, so longer bonds may be left out. In such a compound of Ti, HSE06's gap may be too wide as well as too narrow, and the levels' depths err with it. The edges' error also passes into the formation energies of charged states, and of those with a shallow or localised carrier."]}, "run_times": {"this_property": ["Our DFT code, r²SCAN single point (6 atoms, 4×4×4 k-mesh): 4 s on 4 vCPUs (AMD EPYC).", "Our DFT code, HSE06 single point (6 atoms, 4×4×4 k-mesh): 13 s on 16 vCPUs (AMD EPYC).", "Our DFT code, r²SCAN single point with band energies (6 atoms, 6×6×6 k-mesh, bands at 4 k-points): 5 s on 4 vCPUs (AMD EPYC).", "Our DFT code, r²SCAN DFPT Γ-point phonons, permittivity and Born charges with their ground state (6 atoms, 4×4×4 k-mesh, further k-points of its own for the field's response): 20 s on 4 vCPUs (AMD EPYC).", "pydefect, finite-size charge corrections, 24 runs: 2 to 3 s each on 4 vCPUs (AMD EPYC), summing to 49 s.", "Our DFT code, r²SCAN single point, 5 runs (48 atoms, 1 k-point): from 18 s (charged cell) to 36 s (spin-polarised, charged cell) on 4 vCPUs (Intel Xeon), summing to 2.6 min.", "Its runs, timed or not, include those on the perfect crystal, and any on an element, but not those behind its hull of competing phases."]}}